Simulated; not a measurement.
{"formula": "TiNiPd2", "space_group": "P4/mmm", "property": "Bader charges", "method": {"name": "r²SCAN, with Bader's analysis of the density", "program": "our DFT code", "known_error": "In our tests on over 100 crystals, our DFT code's and VASP's mean charges of an element differed by 0.01 e in the median, and by about 0.3 e at most, in perchlorates, where our DFT code's match a calculation with all the electrons."}, "notes": ["A Bader charge is not an oxidation state: in a salt it's usually smaller, and in an alloy it also counts how the atoms share the space.", "Our own script averages the atoms' charges, and gives any maximum of the density on a bond between two like atoms of a non-metal or metalloid to those atoms.", "Electrons between the atoms, as in an electride, count as an atom's unless the density has a maximum there."], "values": {"mean_charges_e": {"Ti": 1.55, "Ni": -0.21, "Pd": -0.67}, "mean_basin_volumes_Å3": {"Ti": 9.3, "Ni": 12.5, "Pd": 16.4}}, "structure": {"cell": {"a": 3.821, "c": 3.749}, "sites": [["Ti", "1a", 0, 0, 0], ["Ni", "1c", 0.5, 0.5, 0], ["Pd", "2e", 0, 0.5, 0.5]], "relaxed_in": "r²SCAN", "starting_structure": "a calculated one from the Alexandria database"}, "ground_state": {"method": "r²SCAN", "program": "our DFT code", "energy_above_hull_meV_per_atom": 51, "magnetic_order": "none"}, "run_times": {"this_property": ["Our DFT code, r²SCAN single point with Bader charges (4 atoms, 3,744 k-points): 20 s on 4 vCPUs (AMD EPYC)."]}}